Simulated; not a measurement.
{"formula": "Pd", "space_group": "Fm-3m", "property": "dilute substitutional solute", "of": {"solute": "Rh"}, "method": {"name": "r²SCAN supercell, relaxed in a fixed cell and corrected for its strain", "program": "dft", "known_error": "In pure non-magnetic metals, plain r²SCAN missed 22 measured heats of solution by 0.13 eV on average and up to 0.5, 32 changes of volume by 0.6 Å³ and up to 3.8, with transition metals' the worst, and 18 bindings with a vacancy by 0.07 eV and up to 0.2, and all three heats at saturation were 0.3 to 0.7 eV too high; no magnet was checked in this functional."}, "notes": ["One atom of Rh took the place of one of Pd in a ferromagnetic supercell of 48 atoms that repeats every 9.6 Å, and the atoms were relaxed in the fixed cell.", "No site between the atoms was calculated. Each relaxation kept its starting symmetry, so a lower form with less would have been missed. Zero-point motion and the entropy of vibrations are left out."], "caution": "Some of these results are doubtful; see the notes after them.", "structure": {"cell": {"a": 3.912}, "sites": [["Pd", "4a", 0, 0, 0]], "relaxed_in": "r²SCAN", "starting_structure": "a measured one from the Crystallography Open Database"}, "values": {"replaces": "Pd", "heat_of_solution_from_its_element_eV": 0.17, "heat_of_solution_at_saturation_eV": 0.17, "change_of_volume_Å3_per_solute_atom": -0.7, "solute_moment_μB": 1.4}, "ground_state": {"method": "r²SCAN", "program": "dft", "energy_above_hull_meV_per_atom": 0, "magnetic_order": "ferromagnetic"}, "notes_on_the_results": {"notes": ["Its heat of solution is 0.17 eV, counted from fcc Rh (space group Fm-3m). None of the compounds of Rh that were calculated would form first, so the heat at saturation is the same. The higher that is, the less dissolves.", "Relaxing moves the nearest atoms: 12 Pd by 0.02 Å inwards on average. By the cell's stress and the host's bulk modulus, each atom of Rh would shrink the crystal by 0.7 Å³, or 5% of a mean atom's volume. The Rh has a moment of 1.44 μB, along the host's. It changes the crystal's net moment by +1.08 μB.", "The real host may have no moments, and any that they induce on the solute would then be false too.", "The remaining notes are on the crystal's structure and ground state.", "Learned potentials relaxed some other structures of this formula and put them higher, and DFT didn't calculate them, so one may still be lower.", "DFT often gives a metal weak moments that the real one lacks, so this one's may not be real."]}, "run_times": {"this_property": ["Choice of a supercell: 4 s on 16 vCPUs (AMD EPYC).", "r²SCAN single point, 3 runs (1 atom, 10,368 k-points, spin-polarised): 42 to 52 s each on 4 vCPUs (AMD EPYC), summing to 2.3 min.", "r²SCAN single point, 3 runs (48 atoms, spin-polarised): from 75 s (3×3×3 k-mesh) to 5.3 min (6×6×6 k-mesh) on 16 vCPUs, summing to 8.0 min.", "r²SCAN relaxation in a fixed cell, 2 runs (48 atoms, 3×3×3 k-mesh, spin-polarised): 62 s (3 steps) and 72 s (4 steps) on 16 vCPUs (AMD EPYC).", "Together these used 2.9 vCPU-hours.", "Its runs, timed or not, include those on the perfect crystal, but not any shared ones behind its elements' energies and its competing phases."]}}